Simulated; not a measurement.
{"formula": "Bi3SbO7", "space_group": "P-1", "property": "relaxed structure and formation energy", "method": {"name": "r²SCAN", "program": "dft", "known_error": "On oxides and halides in our tests, it missed measured formation enthalpies by 0.07 eV per atom and volumes by 1% on average. Its competing phases and elements may have used any of our builds. Put on one zero, their energies agreed within 0.13 meV per atom in nine of ten, but about one magnetic run in fifty ended in another state."}, "notes": ["A learned potential took the relaxation's first steps, and DFT finished it. No distortion of lower symmetry was looked for, except any that an order of spins or orbitals brings, so the crystal may be unstable against one.", "The values with spin–orbit coupling rest on a further run, with no atom moved. All the others leave it out. In our tests on four compounds of Pb, formation energies lay 0.12 eV per atom below measured enthalpies on average without the coupling, and 0.03 below with it.", "The hull is built from a list of measured and predicted phases of these elements, in the same method. Most of those were relaxed by a learned potential and then loosely by DFT, which in a few left the potential's cell as it was.", "Without spin–orbit coupling, which lowers free atoms of Tl, Pb, Bi and Po, the cohesive energy is too high.", "A label such as Bi1 counts that element's sites, in the structure's order.", "The formation energy is relative to rhombohedral Bi, rhombohedral Sb and O₂ molecules.", "Our list of phases has no other structure of this formula, so none was compared.", "With spin–orbit coupling a gap in r²SCAN is usually too narrow, so it needn't be nearer the real one than the gap without."], "values": {"formation_energy_eV_per_atom": -1.423, "energy_above_hull_meV_per_atom": 0, "cohesive_energy_eV_per_atom": 4.09, "band_gap_eV": 2.84, "gap_is_direct": false, "least_direct_gap_eV": 2.93, "density_g_per_cm3": 8.65, "volume_Å3_per_atom": 15.01, "magnetic_order": "none", "formation_energy_with_spin_orbit_eV_per_atom": -1.291, "band_gap_with_spin_orbit_eV": 2.59, "least_direct_gap_with_spin_orbit_eV": 2.68, "dimensions_of_bonding": 3, "is_polar": false, "nearest_neighbours_Å": {"Sb–O": 1.96, "Bi–O": 2.13}, "neighbours": {"Bi1": "6 O at 2.13 to 2.56 Å", "Bi2": "6 O (3 at 2.15 to 2.19, 2 at 2.53 to 2.61 and 1 at 3.02 Å) [1 more O at 3.14 Å]", "Bi3": "7 O at 2.19 to 2.81 Å", "Sb1 and Sb2": "6 O at 1.96 to 2.03 Å [SbO₆ octahedron, angles 84 to 96°]", "O1": "2 Sb at 2.02 and 2.03 Å (140° apart) and 2 Bi at 2.55 and 2.81 Å", "O2, O3 and O4": "1 Sb at 1.98 to 1.99 Å and 2 Bi (1 at 2.18 to 2.19 and 1 at 2.53 to 2.56 Å)", "O5": "1 Sb at 1.96 Å and 3 Bi (1 at 2.22, 1 at 2.70 and 1 at 3.02 Å)", "O6 and O7": "4 Bi at 2.13 to 2.61 Å"}, "shortest_distances_of_other_pairs_Å": {"Bi–Bi": 3.61, "Bi–Sb": 3.66, "Sb–Sb": 3.81}, "lowest_mixture_of_other_formulas": [{"formula": "BiSbO4", "space_group": "C2/c", "share_of_atoms": 0.545, "formation_energy_eV_per_atom": -1.516, "structure_is_from": "the Materials Project"}, {"formula": "Bi2O3", "space_group": "P2_1/c", "share_of_atoms": 0.455, "formation_energy_eV_per_atom": -1.284, "structure_is_from": "the Materials Project"}], "energy_above_that_mixture_meV_per_atom": -13}, "measured": ["Measured at an unlisted temperature: a = 6.604 Å, b = 7.015 Å, c = 7.605 Å, α = 73.39°, β = 89.23° and γ = 76.19° (Dinnebier et al., Journal of Solid State Chemistry, 2002; COD 9009778). The relaxed volume is 0.9% larger. In the measured cell, the relaxed fractional coordinates put every atom within 0.06 Å of its measured place.", "Measured: band gap 2.71 eV (powder, UV-vis diffuse reflectance).", "Measured: volume 14.88 Å³/atom (diffraction)."], "structure": {"cell": {"a": 6.643, "b": 7.032, "c": 7.62, "alpha": 73.5, "beta": 89.24, "gamma": 75.84}, "sites": [["Bi", "2i", 0.2611, 0.543, 0.3678], ["Bi", "2i", 0.2647, 0.4962, 0.8777], ["Bi", "2i", 0.4883, 0.009, 0.2557], ["Sb", "1a", 0, 0, 0], ["Sb", "1b", 0, 0, 0.5], ["O", "2i", 0.0942, 0.9279, 0.2687], ["O", "2i", 0.1118, 0.7026, 0.6189], ["O", "2i", 0.1141, 0.7017, 0.0355], ["O", "2i", 0.2738, 0.0576, 0.524], ["O", "2i", 0.2741, 0.0499, 0.9424], ["O", "2i", 0.4703, 0.3775, 0.1839], ["O", "2i", 0.4722, 0.3381, 0.6371]], "relaxed_in": "r²SCAN", "before_relaxation": {"source": "a measured one from the Crystallography Open Database", "space_group": "P-1", "cell": {"a": 6.604, "b": 7.015, "c": 7.605, "alpha": 73.39, "beta": 89.23, "gamma": 76.19}, "sites": [["Bi", "2i", 0.2603, 0.5388, 0.368], ["Bi", "2i", 0.2618, 0.498, 0.876], ["Bi", "2i", 0.4899, 0.0075, 0.2543], ["Sb", "1a", 0, 0, 0], ["Sb", "1b", 0, 0, 0.5], ["O", "2i", 0.089, 0.935, 0.269], ["O", "2i", 0.113, 0.705, 0.618], ["O", "2i", 0.12, 0.704, 0.036], ["O", "2i", 0.271, 0.052, 0.524], ["O", "2i", 0.274, 0.047, 0.942], ["O", "2i", 0.469, 0.374, 0.187], ["O", "2i", 0.473, 0.339, 0.635]]}}, "notes_on_the_results": {"notes": ["Through its 6 O, Bi1 shares edges with 5 Bi and 2 Sb, and corners with 2 Bi (Bi–O–Bi 114 to 122°). Through its 6 O, Bi2 shares edges with 6 Bi, and corners with 1 Bi (Bi–O–Bi 124°) and 3 Sb. Through its 7 O, Bi3 shares edges with 5 Bi and 2 Sb, and corners with 3 Bi and 2 Sb. Through its 6 O, Sb1 shares edges with 4 Bi, and corners with 6 Bi and 2 Sb (Sb–O–Sb 140°). Through its 6 O, Sb2 shares edges with 4 Bi, and corners with 4 Bi and 2 Sb (Sb–O–Sb 140°).", "The relaxed crystal is itself among the listed phases, one from the Materials Project, and the Materials Project or the COD lists a sample in its space group.", "No moments survive from a start with parallel spins.", "The band gap is indirect, from a point near k = (−0.13, 0.22, 0.28) to a point near k = (0.28, 0.37, −0.02). The least direct gap lies at a point near k = (0.25, 0.37, −0.01). Here k is in the reciprocal axes of the conventional cell.", "Without spin–orbit coupling, a wide gap in r²SCAN of an oxide of Bi is typically within about 10% of the measured edge of absorption."]}, "run_times": {"relaxation_and_ground_state": ["The learned potential PET-MAD, first guess at the structure, which DFT may not use (22 atoms): 12 s on 4 vCPUs (AMD EPYC).", "r²SCAN single point, 3 runs (22 atoms): from 22 s (18 k-points) to 2.0 min (120 k-points) on 4 vCPUs (Intel Xeon), summing to 2.9 min.", "r²SCAN relaxation (22 atoms, 36 k-points, 8 steps): 86 s on 4 vCPUs (Intel Xeon Platinum 8259CL).", "r²SCAN single point with band energies, 4 runs (22 atoms, 36 k-points): from 14 s (bands at 15 k-points) to 38 s (bands at 141 k-points) on 4 vCPUs, summing to 87 s.", "r²SCAN+SOC single point with band energies (22 atoms, 18 k-points, bands at 16 k-points): 3 s on one H100 GPU.", "r²SCAN+SOC single point with band energies (22 atoms, 18 k-points, with a search for the band edges over many further k-points): 21 s on 16 vCPUs (AMD EPYC).", "Together these used 30 vCPU-minutes and 3 s of an H100."]}}